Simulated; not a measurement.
{"formula": "Y3IrAu2", "space_group": "P4/mmm", "property": "Mössbauer parameters", "of": {"nucleus": "193Ir"}, "method": {"name": "r²SCAN", "program": "dft", "known_error": "These runs use's own PAW data, which differ from the ground state's."}, "notes": ["Spin–orbit coupling is left out, which can move the gradients at and beside Ir and Au. In our tests it moved some heavy elements' by next to nothing, and Bi's in Bi₂Se₃ by over half."], "structure": {"cell": {"a": 3.508, "c": 10.719}, "sites": [["Y", "1a", 0, 0, 0], ["Y", "2g", 0, 0, 0.3454], ["Ir", "1d", 0.5, 0.5, 0.5], ["Au", "2h", 0.5, 0.5, 0.1707]], "relaxed_in": "r²SCAN", "starting_structure": "a calculated one from the Alexandria database"}, "values": {"sites": {"Ir": {"isomer_shift_mm_per_s": 1.55, "quadrupole_splitting_mm_per_s": -0.13, "Vzz_1e21_V_per_m2": -0.85, "asymmetry": 0, "Vzz_axis": "along c"}}}, "ground_state": {"method": "r²SCAN", "program": "dft", "energy_above_hull_meV_per_atom": 27, "magnetic_order": "none"}, "notes_on_the_results": {"notes": ["The parameters are for atoms at rest. Velocities are for the γ ray of 73 keV. The splitting has the sign of eQVzz, for the ground level's tabulated quadrupole moment Q of +751 mb (Stone, IAEA, INDC(NDS)-0833, 2021).", "At Ir, a coarser mesh of k-points changes the quadrupole splitting by 0.01 mm/s.", "By Löwdin's projections in the DFT code, Ir's d orbitals hold 8.17 electrons, and dxy + dx²−y² − (dxz + dyz)/2 − dz² is −0.02, with z along the axis of Vzz. These counts move charge from anions to cations, so they compare only between sites with like neighbours, and to about 0.03 electron. A positive imbalance makes Vzz more positive, but uneven p orbitals, which aren't counted, often outweigh it.", "The isomer shift is against Ir metal, from the density at the nucleus by a straight line that is fitted to the measured shifts of 7 sites. So few sites make the known error itself unsure, and five of them are complex ions, which we calculated in salts of our own choice."]}, "run_times": {"this_property": ["r²SCAN single point with electric field gradients (6 atoms, 2,890 k-points): 32 s on 4 vCPUs (Intel Xeon).", "r²SCAN single point with electric field gradients on a coarser k-mesh as a check (6 atoms, 1,352 k-points): 12 s on 4 vCPUs (AMD EPYC).", "r²SCAN single point (6 atoms, 726 k-points): 15 s on 4 vCPUs (AMD EPYC).", "Together these used 3.9 vCPU-minutes."]}}